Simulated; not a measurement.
{"formula": "CaAuInAl", "space_group": "C2/m", "property": "orbital make-up of the electronic states", "method": {"name": "r²SCAN, with Löwdin's projections of the states", "program": "our DFT code", "known_error": "In our tests on 61 crystals, our DFT code and VASP agreed within 0.05 eV on a centre and 1 point on a share nine times in ten, but another choice of orbitals often changes a share by 10 to 60% of itself, and typically moves a centre by 0.1 eV, or by 0.3 for an early metal's d and 0.7 for a metal's p."}, "notes": ["Our DFT code projects the states on free atoms' orbitals, made orthogonal by Löwdin's method, and our own script averages over energy, so counts and shares are approximate.", "A shell's centre is the mean energy of the middle 80% of its filled states, over all its element's atoms, and its marks are the means around their 10% and 90% points. Its count includes its share of the bonds, so a formally empty shell has one too.", "Energies are from the Fermi level, and states are counted down to −12 eV, or −17 for In 5s, In 5p and Al 3p. A shell may have gaps between its marks, so its centre is a mean and needn't be a level. Weight in a distant band can pull a mark far out, and the centre too.", "Densities of states are of both spins, and are converged to about 5%, except beside narrow peaks and in dips. Those at the Fermi level are averaged over about 0.1 eV, so beside a steep edge they take in its tail.", "The rest of the states lies in shells that aren't named, such as most elements' outer s, or in no orbital, as between the atoms. Most metals' empty p shells aren't projected on, so their neighbours' counts and shares take in part of that weight.", "The empty d shell of Ca is projected on for the shares, and not for the counts.", "The d shell of Ca is wide enough to take in part of the neighbours' states, so its weight at the Fermi level can be too high.", "These states are calculated without spin–orbit coupling, which would split Au 5d and In 5p."], "structure": {"cell": {"a": 10.571, "b": 4.483, "c": 7.342, "beta": 91.34}, "sites": [["Ca", "4i", 0.075, 0, 0.264], ["Au", "4i", 0.2105, 0, 0.7194], ["In", "4i", 0.3609, 0, 0.0513], ["Al", "4i", 0.3651, 0, 0.4439]], "relaxed_in": "r²SCAN", "starting_structure": "a calculated one from the Open Quantum Materials Database"}, "values": {"filled_shells": {"Au 5d": {"electrons_per_atom": 9.6, "centre_eV": -5.44, "lower_mark_eV": -6.3, "upper_mark_eV": -4.3}, "In 5s": {"electrons_per_atom": 1.3, "centre_eV": -5.81, "lower_mark_eV": -8.7, "upper_mark_eV": -1.9}, "In 5p": {"electrons_per_atom": 2.5, "centre_eV": -2.91, "lower_mark_eV": -7.0, "upper_mark_eV": -0.6}, "Al 3p": {"electrons_per_atom": 2.6, "centre_eV": -2.97, "lower_mark_eV": -6.8, "upper_mark_eV": -0.5}}, "states_at_the_fermi_level_per_eV_per_atom": 0.3, "mean_states_per_eV_per_atom_in_ranges_from_the_fermi_level": {"−1.5 to 0 eV": 0.42, "−0.3 to 0 eV": 0.33, "0 to 0.3 eV": 0.29, "0 to 1.5 eV": 0.31}, "shares_at_the_fermi_level_percent": {"Ca 3d": 28, "Al 3p": 26, "In 5p": 23, "Au 5d": 4, "In 5s": 3, "the rest": 16}, "states_at_the_fermi_level_per_eV_per_atom_of_its_element": {"Ca 3d": 0.34, "Au 5d": 0.05, "In 5s": 0.038, "In 5p": 0.28, "Al 3p": 0.31}}, "ground_state": {"method": "r²SCAN", "program": "our DFT code", "energy_above_hull_meV_per_atom": 31, "magnetic_order": "none"}, "notes_on_the_results": {"notes": ["Within 1.5 eV of the Fermi level the density of states, per eV and atom and averaged over about 0.1 eV, is highest (0.55) at −1.30 eV. It stays above half of that from −1.88 to +0.28 eV, which reaches beyond those 1.5 eV. Within 1.5 eV of the Fermi level it is lowest (0.20) at +0.60 eV."]}, "run_times": {"this_property": ["Our DFT code, r²SCAN single point with density of states, 2 runs (8 atoms, 405 k-points, 2,304-point k-mesh for the density of states): 31 to 39 s each on 16 vCPUs (AMD EPYC).", "Of these, the runs added for the analysis of the shells (methods run: r²SCAN) used 8.3 vCPU-minutes.", "Of these, the runs added for the analysis of the Fermi level (methods run: r²SCAN) used 10 vCPU-minutes.", "A calculation may also rest on runs that weren't added for it."]}}